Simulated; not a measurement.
{"formula": "CaMgSn6", "space_group": "P4/mmm", "property": "electric field gradients and quadrupole couplings", "method": {"name": "r²SCAN", "program": "dft", "known_error": "In our tests on 74 crystals, 83 quadrupole couplings of various elements lay typically 10% from the measured ones, and within 25% four times in five, though small ones can be far off."}, "notes": ["The gradients are for atoms at rest. Vzz is the tensor's principal value of largest size. A coupling is the size of eQVzz/h, for the isotope's tabulated quadrupole moment Q (Stone, IAEA, INDC(NDS)-0833, 2021). A site's number counts its element's sites in the structure's order.", "Spin–orbit coupling is left out, which can move the gradients at and beside Sn. In our tests it moved some heavy elements' by next to nothing, and Bi's in Bi₂Se₃ by over half.", "The remaining notes are on the crystal's structure and ground state.", "r²SCAN puts grey tin, the reference for Sn, about 0.1 eV per atom too far below white tin, the metal (against the real difference in Mehl et al., arXiv:2010.07168). So a metal's formation energy can be about 0.1 eV too high for each Sn atom, as our fit to measured intermetallics also finds, with a wide scatter. That changes its energy above the hull only where elemental Sn is a competing phase."], "caution": "Some of these results are doubtful; see the notes after them.", "values": {"sites": {"Ca": {"Vzz_1e21_V_per_m2": 0.41, "asymmetry": 0.0, "isotope": "43Ca", "quadrupole_coupling_size_MHz": 0.406, "highest_NQR_line_MHz": 0.087}, "Mg": {"Vzz_1e21_V_per_m2": -0.03}, "Sn1": {"Vzz_1e21_V_per_m2": 16.1, "asymmetry": 0.0}, "Sn2": {"Vzz_1e21_V_per_m2": 2.54, "asymmetry": 0.0}, "Sn3": {"Vzz_1e21_V_per_m2": 9.16, "asymmetry": 0.12}}}, "structure": {"cell": {"a": 4.71, "c": 9.423}, "sites": [["Ca", "1a", 0, 0, 0], ["Mg", "1b", 0, 0, 0.5], ["Sn", "1c", 0.5, 0.5, 0], ["Sn", "1d", 0.5, 0.5, 0.5], ["Sn", "4i", 0, 0.5, 0.2586]], "relaxed_in": "r²SCAN", "starting_structure": "a calculated one from the Alexandria database"}, "ground_state": {"method": "r²SCAN", "program": "dft", "energy_above_hull_meV_per_atom": 135, "magnetic_order": "none"}, "notes_on_the_results": {"notes": ["At Mg, a coarser mesh of k-points changes the gradient by 24%.", "At Ca, Sn1, Sn2 and Sn3, a coarser mesh of k-points may change the gradient by up to a quarter, or by 0.04 × 10²¹ V/m² where it is small.", "At Mg the asymmetry comes out as 0.00, with Vzz along c, and 25Mg's coupling and highest NQR line as 0.137 and 0.041 MHz. Only Vzz is given as a value, and it shows only that the gradient is near zero, since in a metal so small a one may be mostly the k-mesh's noise."]}, "run_times": {"this_property": ["r²SCAN single point with electric field gradients (8 atoms, 1,960 k-points): 11 s on 16 vCPUs (AMD EPYC).", "r²SCAN single point with electric field gradients (8 atoms, 968 k-points): 22 s on 4 vCPUs (Intel Xeon).", "Together these used 4.4 vCPU-minutes."]}}